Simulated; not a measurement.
{"formula": "LiLuMnO3", "space_group": "Cmcm", "property": "effective masses", "method": {"name": "r²SCAN+U without spin–orbit coupling or phonons, as the bare bands' conductivity masses, averaged over each edge's carriers at 300 K", "program": "The DFT code and BoltzTraP2 26.3.1"}, "notes": ["A carrier's mass is the harmonic mean over directions.", "The distance to the next band is the least at one k-point, among the states within 0.1 eV of the edge.", "r²SCAN puts lutetium's filled 4f level too high, so it may form the valence top here or mix into it, where a real crystal's doesn't.", "The moments are held in their order, which a real crystal may have lost at 300 K. Another order, even of nearly the same energy, can halve or double a heavy mass.", "These masses can depend strongly on the U, and with the same U two codes differed by a quarter in one of our tests. Real carriers in such a crystal may hop as small polarons, which are left out.", "The remaining notes are on the crystal's structure and ground state.", "In our tests on oxides of divalent Mn or Ni, the gap in r²SCAN with a U was mostly too narrow, by up to 1.8 eV.", "r²SCAN+U can choose the wrong magnetic order, or give one to a crystal that really has none."], "caution": "Some of these results are doubtful; see the notes after them.", "structure": {"cell": {"a": 3.592, "b": 10.316, "c": 9.357}, "sites": [["Li", "4c", 0, 0.2785, 0.25], ["Lu", "4a", 0, 0, 0], ["Mn", "4c", 0, 0.5278, 0.25], ["O", "4c", 0, 0.0972, 0.25], ["O", "8f", 0, 0.3969, 0.0892]], "relaxed_in": "r²SCAN+U (U = 1.7 eV on Mn)", "starting_structure": "a calculated one from the Open Quantum Materials Database"}, "values": {"electron_mass_mₑ": 0.5, "electron_masses_by_direction_mₑ": {"along c": 0.42, "along a": 0.5, "along b": 0.63}, "electron_density_of_states_mass_mₑ": 0.5, "effective_density_of_conduction_states_at_300_K_per_cm3": 8.9e+18, "distance_to_the_next_conduction_band_of_its_spin_eV": 1.27, "hole_mass_mₑ": 9.5, "hole_masses_by_direction_mₑ": {"along a": 5.6, "along c": 9.6, "along b": 32}, "hole_density_of_states_mass_mₑ": 14, "effective_density_of_valence_states_at_300_K_per_cm3": 1.3e+21, "distance_to_the_next_valence_band_of_its_spin_eV": 0.0}, "ground_state": {"method": "r²SCAN+U", "program": "dft", "energy_above_hull_meV_per_atom": 336, "magnetic_order": "antiferromagnetic"}, "notes_on_the_results": {"notes": ["The magnetic cell is twice as large as the crystal's primitive cell. That folds the bands, so the next band can be the same one, brought from another wavevector."], "on_the_method": {"known_error": "We have no test on magnets or on bands as narrow as its holes', whose masses depend strongly on the functional and the U, and whose real carriers often hop as small polarons."}}, "run_times": {"this_property": ["r²SCAN+U single point with band energies, 9 runs (24 atoms, 108 k-points, spin-polarised): from 12 s (bands at 1 k-point) to 80 s (bands at 255 k-points) on 16 vCPUs, summing to 7.0 min.", "BoltzTraP2, band interpolation and Boltzmann transport (24 atoms, 10 bands, 611 irreducible k-points): 21 s on 4 vCPUs (Intel Xeon).", "Together these used 1.9 vCPU-hours."]}}